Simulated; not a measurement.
{"formula": "MnPd", "space_group": "P4/mmm", "property": "relaxed structure and ground state", "method": {"name": "AM05", "program": "VASP 6.6.1", "in_general": "The crystal is relaxed with density functional theory in VASP, a plane-wave PAW code, using AM05, a GGA functional, with spin. DFT starts from a learned potential's guess (PET-MAD or PET-OMat) where that lies near the starting structure, and from the starting structure too where the guess goes far. A few collinear magnetic orders are tried wherever a moment survives, and the relaxation keeps the starting symmetry unless such an order lowers it. All this is at 0 K, for perfectly ordered crystals, without zero-point energy, spin–orbit coupling, a Hubbard U or long-range dispersion forces. VASP gives the energies, forces and stresses, and our own optimiser moves the atoms and the cell, with the stress corrected for the finite cutoff."}, "values": {"volume_Å3_per_atom": 13.81, "density_g_per_cm3": 9.7, "formation_energy_eV_per_atom": -0.233, "band_gap_eV": 0.0, "magnetic_order": "antiferromagnetic", "net_spin_moment_μB_per_formula_unit": 0.0, "largest_atomic_spin_moment_μB": 3.6}, "structure": {"cell": {"a": 2.744, "c": 3.669}, "sites": [["Mn", "1a", 0, 0, 0], ["Pd", "1d", 0.5, 0.5, 0.5]], "relaxed_in": "AM05", "starting_structure": "a calculated one from the Materials Project", "before_relaxation": {"space_group": "Pm-3m", "cell": {"a": 3.11}, "sites": [["Mn", "1a", 0, 0, 0], ["Pd", "1b", 0.5, 0.5, 0.5]]}}, "measured": ["Measured at an unlisted temperature: a = 2.877 Å and c = 3.585 Å (Philosophical Magazine, Serie 8 16, 1063, 1967; COD 1522067). The relaxed volume is 6.9% smaller."], "notes_on_the_results": {"notes": ["Relaxed MnPd: space group P4/mmm, 2 atoms in the primitive cell, 13.81 Å³ per atom, 9.70 g/cm³", "The crystal began in space group Pm-3m with 2 atoms in the primitive cell, and lost some of that symmetry.", "Neighbours: Mn has 8 Pd at 2.67 Å and 4 Mn at 2.74 Å [cuboctahedron]. Pd has 8 Mn at 2.67 Å and 4 Pd at 2.74 Å [cuboctahedron].", "Formation energy: −0.233 eV per atom, from fcc Mn (space group Fm-3m, not its usual form) and fcc Pd (space group Fm-3m).", "Magnetism: antiferromagnetic, with no net moment. Spins are opposed in all of the Mn–Mn pairs at 2.74 Å and in none at 3.67 Å. The spins form alternating (110) layers, 1.9 Å apart. The moments within atomic spheres, whose radii are about 0.4 of each atom's shortest bond and so grow with it, are Mn ±3.60 μB.", "This is the lowest state found from eight collinear starts. On the structure relaxed from parallel spins, rougher runs with fewer k-points give the states these energies in meV per Mn, by the share of Mn–Mn pairs that are opposed: all at 3.06 Å and none at 4.33 Å, −79; this order (2/3 at 3.06 Å and 2/3 at 4.33 Å), −59; 2/3 at 3.06 Å and half at 4.33 Å, −48; 5/6 at 3.06 Å and 1/3 at 4.33 Å, −33; parallel, 0. With each relaxed and with the full k-points, this state lies 338 meV per Mn below parallel spins. The order that is lowest in the list ends 260 meV per Mn above this one. The list leaves out further states, from −30 up.", "This order ends lower than in the list, after a relaxation that strains the crystal by up to 18.0%.", "Band gap (AM05): none, so it is a metal. Its electrons could fill whole bands, but these overlap the next by at least 1.66 eV. The density of states at the Fermi level, averaged over about 0.1 eV, is 0.17 per eV per atom."]}, "run_times": {"this_calculation": ["VASP, AM05 single point, 12 runs (spin-polarised, light settings): from 13 s (2 atoms, 1,372 k-points) to 2.9 min (8 atoms, 432 k-points) on 16 vCPUs, summing to 10 min.", "The learned potential PET-OMat, finite-difference Hessian to precondition DFT's relaxation, 7 runs: from 7 s (2 atoms) to 11 s (4 atoms) on 4 vCPUs (AMD EPYC), summing to 59 s.", "VASP, AM05 relaxation, 7 runs (spin-polarised): from 44 s (4 atoms, 2,000 k-points, 1 step) to 2.7 min (4 atoms, 1,960 k-points, 3 steps) on 16 vCPUs, summing to 10 min.", "VASP, AM05 single point with band energies (4 atoms, 1,960 k-points, bands at 207 k-points, spin-polarised): 2.0 min on 16 vCPUs (Intel Xeon).", "Together these used 6.2 vCPU-hours."]}}